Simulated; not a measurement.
{"material": "amorphous Al₇₂Ti₁₅Te₁₃ oxide", "family": "optical oxide films and glasses", "design": {"base": "Al", "second": "Te", "second_percent": 13, "third": "Ti", "third_percent": 15, "fourth": null, "fourth_percent": 0}, "nominal_atomic_percent": {"Al": 27.27, "O": 62.12, "Te": 4.92, "Ti": 5.68}, "method": "One cell of this glass, which learned potentials quenched from the melt and DFT then relaxed. One cell's values scatter about the glass's. Springs kept the hot anions from pairing. So fast a quench leaves more disorder than a real glass has, and the composition may really crystallise or unmix. VASP then calculated the cells in r²SCAN+rVV10 at one k-point, without spin. A learned potential proposes how the ions follow a strain or a field, and directions in which it slides are pinned. That can leave one cell's modulus a fifth too high. The moduli are Voigt's averages, an upper bound. Neighbours are counted within 1.32 times the cation's usual distance to its three nearest anions, and their means are over the cations. The mean bond length averages each kind of bond's median. The formation energy is from the elements' crystals and molecules, with no correction. The electrons' responses are plain r²SCAN's. The spectrum is of independent electrons on a finer mesh, with the empty bands raised by HSE06's shift. Tauc's line is fitted where α is 30,000 to 200,000 per cm, and no gap is given where it ends well below the cells' lowest transitions. The index is at 633 nm, from ε∞ in a finite field, with that spectrum's dispersion.", "check_against_measurements": {"summary": "Against measurements on dense films and bulk glasses of oxides and oxynitrides, this method's mean error, and its root-mean-square error in a change, were: density 1% low and 5% (45 cases); Young's modulus 18% low and 21% (29 cases); index 1% high and 3% (34 cases); dielectric constant κ 3% low and 37% (76 cases); Tauc gap 13% low and 23% (31 cases, and 1 with no value). Over amorphous materials of all sorts, they were 1% high and 2% for 50 bond lengths, and 1% high and 13% for 53 coordination numbers. No formation energy or thermal conductivity was compared.", "properties": {"density": {"bar": "met", "least_change_taken_as_resolved": "12%"}, "Young's modulus": {"bar": "missed, with an error in a change of 21% (23% among films), against a bar of 11% and 64% for predicting no change", "least_change_taken_as_resolved": "26%"}, "refractive index": {"bar": "missed, with an error in a change of 4.1% among films, against a bar of 3.5% and 19% for predicting no change", "least_change_taken_as_resolved": "7%"}, "dielectric constant κ": {"bar": "missed, with an error in a change of 37% (45% among films), against a bar of 15% and 90% for predicting no change", "least_change_taken_as_resolved": "57%"}, "Tauc gap": {"bar": "missed, with an error in a change of 23%, against a bar of 9% and 39% for predicting no change", "least_change_taken_as_resolved": "26%"}, "mean bond length": {"bar": "missed, with an error in a change of 2.7% among films, against a bar of 2% and 22% for predicting no change", "least_change_taken_as_resolved": "4%"}, "mean coordination number": {"bar": "missed, with an error in a change of 13% (15% among films), against a bar of 10% and 69% for predicting no change", "least_change_taken_as_resolved": "17%"}}}, "atoms_in_the_cell": {"Al": 28, "O": 64, "Te": 5, "Ti": 6}, "density_g_per_cm3": 3.722, "youngs_modulus_gpa": 116.655, "mean_coordination": 4.564, "mean_bond_length_angstrom": 1.849, "formation_energy_ev_per_atom": -2.927, "static_dielectric_constant": 12.069, "refractive_index": 1.88, "tauc_gap_ev": 4.046, "bulk_modulus_gpa": 90.05, "shear_modulus_gpa": 45.423, "electronic_dielectric_constant": 3.418, "hse06_gap_between_levels_at_gamma_ev": 3.951, "failures": [], "structure_from_the_learned_potential": {"cubic_cell_side_angstrom": 10.641, "positions_angstrom": {"Al": [[5.418, 8.107, 4.804], [10.347, 1.691, 0.662], [5.509, 0.251, 3.767], [4.458, 2.672, 7.403], [10.551, 9.137, 3.5], [6.983, 1.008, 7.886], [7.085, 6.606, 2.53], [1.974, 8.1, 10.197], [0.951, 6.324, 4.894], [6.937, 8.347, 7.484], [7.732, 2.116, 0.186], [4.165, 10.597, 6.487], [8.349, 5.413, 10.58], [1.846, 7.962, 2.205], [2.396, 1.692, 9.633], [5.902, 4.436, 9.732], [9.574, 7.87, 0.684], [1.239, 1.3, 6.786], [0.389, 4.324, 1.746], [7.35, 9.819, 10.152], [8.483, 7.374, 5.426], [8.178, 3.893, 6.779], [0.71, 1.487, 3.461], [0.357, 3.603, 5.85], [2.96, 4.725, 9.029], [8.23, 10.346, 2.257], [5.443, 8.87, 1.743], [9.174, 4.994, 4.021]], "O": [[2.083, 4.649, 1.319], [8.266, 6.692, 1.235], [3.3, 0.967, 0.256], [7.062, 0.864, 9.662], [9.296, 3.817, 5.387], [9.923, 6.307, 5.595], [9.349, 8.927, 4.981], [4.453, 6.771, 5.448], [0.785, 2.061, 5.11], [1.102, 2.632, 10.339], [8.039, 6.386, 3.98], [0.528, 0.146, 0.234], [9.38, 6.714, 9.749], [4.499, 3.656, 5.885], [2.851, 8.931, 0.836], [3.236, 7.302, 9.23], [3.179, 6.796, 2.437], [6.902, 9.676, 1.183], [4.897, 1.773, 4.228], [8.738, 1.077, 1.29], [1.789, 7.299, 6.236], [7.232, 0.083, 3.656], [1.22, 5.009, 9.067], [6.68, 6.018, 9.756], [4.112, 3.967, 3.005], [9.02, 9.235, 10.192], [0.743, 7.548, 0.798], [9.934, 4.52, 0.33], [5.978, 7.908, 3.129], [0.469, 2.838, 7.472], [5.157, 7.604, 0.647], [4.266, 4.967, 10.331], [6.001, 5.25, 2.07], [6.988, 5.052, 6.201], [10.612, 0.015, 6.554], [7.674, 10.097, 7.276], [1.443, 9.7, 2.687], [0.076, 5.161, 3.245], [7.393, 3.826, 10.415], [5.283, 1.063, 7.378], [3.223, 2.932, 8.678], [1.543, 4.756, 5.429], [9.363, 2.22, 9.872], [4.563, 10.221, 2.413], [6.891, 8.145, 5.698], [0.841, 7.62, 3.683], [6.37, 2.329, 1.522], [4.879, 9.814, 5.031], [10.062, 0.275, 3.734], [3.005, 1.294, 6.329], [6.357, 8.777, 9.153], [9.218, 4.737, 8.074], [3.72, 9.134, 7.254], [0.838, 8.698, 8.98], [0.189, 2.548, 2.153], [9.345, 8.934, 2.194], [1.61, 0.614, 8.46], [7.893, 2.253, 7.165], [3.602, 5.452, 7.572], [8.52, 7.465, 7.336], [2.424, 1.357, 3.003], [5.641, 3.808, 8.142], [8.332, 4.026, 2.739], [5.584, 7.039, 7.643]], "Te": [[6.504, 3.545, 2.939], [3.353, 2.865, 4.404], [8.977, 0.116, 5.564], [10.087, 6.525, 7.98], [10.512, 10.316, 9.127]], "Ti": [[10.616, 3.618, 9.264], [3.673, 5.27, 1.683], [2.855, 0.015, 1.684], [5.246, 7.207, 9.58], [5.254, 5.393, 6.568], [3.281, 7.378, 7.114]]}}, "structure_relaxed_by_dft": {"cubic_cell_side_angstrom": 10.647, "positions_angstrom": {"Al": [[5.416, 8.115, 4.809], [10.355, 1.691, 0.661], [5.511, 0.251, 3.775], [4.46, 2.666, 7.411], [10.557, 9.142, 3.503], [6.996, 1.001, 7.893], [7.078, 6.621, 2.522], [1.971, 8.094, 10.2], [0.937, 6.313, 4.872], [6.954, 8.359, 7.483], [7.734, 2.115, 0.191], [4.17, 10.593, 6.508], [8.35, 5.413, 10.592], [1.849, 7.976, 2.2], [2.404, 1.694, 9.638], [5.906, 4.435, 9.743], [9.572, 7.876, 0.689], [1.244, 1.286, 6.788], [0.37, 4.332, 1.749], [7.36, 9.818, 10.158], [8.485, 7.388, 5.412], [8.181, 3.887, 6.783], [0.709, 1.485, 3.457], [0.36, 3.59, 5.853], [2.964, 4.729, 9.037], [8.236, 10.355, 2.262], [5.444, 8.886, 1.739], [9.185, 5.021, 4.055]], "O": [[2.07, 4.638, 1.315], [8.269, 6.7, 1.236], [3.32, 0.966, 0.245], [7.073, 0.86, 9.67], [9.307, 3.813, 5.398], [9.908, 6.294, 5.556], [9.362, 8.938, 4.985], [4.449, 6.781, 5.462], [0.792, 2.05, 5.113], [1.094, 2.62, 10.339], [8.02, 6.393, 3.976], [0.526, 0.141, 0.233], [9.376, 6.718, 9.745], [4.483, 3.654, 5.895], [2.836, 8.942, 0.831], [3.228, 7.299, 9.235], [3.185, 6.801, 2.406], [6.911, 9.682, 1.185], [4.899, 1.783, 4.214], [8.746, 1.073, 1.289], [1.761, 7.3, 6.231], [7.235, 0.073, 3.663], [1.22, 4.999, 9.076], [6.688, 6.019, 9.768], [4.101, 4.006, 3.044], [9.028, 9.233, 10.2], [0.732, 7.556, 0.796], [9.936, 4.532, 0.33], [5.961, 7.909, 3.125], [0.471, 2.83, 7.477], [5.166, 7.636, 0.621], [4.266, 4.96, 10.337], [6.025, 5.241, 2.054], [6.986, 5.04, 6.198], [10.628, 10.646, 6.534], [7.686, 10.1, 7.284], [1.451, 9.712, 2.7], [0.075, 5.177, 3.248], [7.398, 3.826, 10.428], [5.292, 1.06, 7.388], [3.223, 2.938, 8.681], [1.539, 4.752, 5.428], [9.37, 2.231, 9.881], [4.564, 10.227, 2.424], [6.893, 8.151, 5.698], [0.853, 7.628, 3.681], [6.397, 2.339, 1.547], [4.88, 9.822, 5.043], [10.059, 0.276, 3.734], [3.012, 1.29, 6.352], [6.374, 8.777, 9.152], [9.217, 4.74, 8.076], [3.73, 9.12, 7.265], [0.838, 8.707, 8.985], [0.183, 2.556, 2.154], [9.348, 8.939, 2.198], [1.602, 0.613, 8.473], [7.899, 2.248, 7.171], [3.608, 5.467, 7.581], [8.535, 7.464, 7.326], [2.419, 1.367, 2.976], [5.637, 3.818, 8.147], [8.353, 4.035, 2.762], [5.617, 7.035, 7.651]], "Te": [[6.539, 3.564, 2.948], [3.375, 2.878, 4.417], [8.996, 0.118, 5.559], [10.074, 6.527, 7.994], [10.526, 10.322, 9.138]], "Ti": [[10.619, 3.613, 9.259], [3.66, 5.257, 1.684], [2.859, 0.027, 1.685], [5.259, 7.208, 9.571], [5.262, 5.411, 6.581], [3.246, 7.377, 7.116]]}}, "run_times": ["melt and quench on the learned potential PET-MAD-S 1.6, 6 runs (100 to 103 atoms): 3,271 to 4,920 s each on 4 vCPUs (AMD EPYC, Intel Xeon).", "r²SCAN+rVV10 relaxation in VASP, 6 runs (100 to 103 atoms): 295 to 1,176 s each on 16 vCPUs (AMD EPYC, Intel Xeon).", "r²SCAN response to a field in VASP, 4 runs (100 to 103 atoms): 677 to 1,210 s each on 16 vCPUs (AMD EPYC, Intel Xeon).", "r²SCAN+rVV10 force constants in VASP, 4 runs (100 to 103 atoms): 484 to 723 s each on 16 vCPUs (AMD EPYC, Intel Xeon).", "r²SCAN+rVV10 elastic constants in VASP, 6 runs (100 to 103 atoms): 772 to 1,123 s each on 16 vCPUs (AMD EPYC, Intel Xeon).", "HSE06 levels in VASP, 4 runs (100 to 103 atoms): 116 to 171 s each on 16 vCPUs (AMD EPYC, Intel Xeon).", "r²SCAN optical spectrum in VASP, 4 runs (100 to 103 atoms): 434 to 626 s each on 16 vCPUs (AMD EPYC, Intel Xeon)."]}